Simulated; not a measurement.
{"material": "amorphous C₅₃B₂₈Si₁₉ at 2.455 g/cm³", "nominal_atomic_percent": {"B": 28.0, "C": 53.0, "Si": 19.0}, "how_its_cells_were_made": "Learned potentials (NEPs) cooled 6 melts of about 100 atoms (starting temperature 3600 to 4200 K) at 7.9 to 36 K/ps, at the stated density. Of several coolings of each, the amorphous one of lowest energy was annealed by the learned potential PET-MAD. The amorphous ones were 1 from NEP89 and 5 from the NEP fitted to PBEsol. VASP, in r²SCAN+rVV10 without spin, then relaxed each glass's atoms at 0 K. Springs hindered gas molecules from forming while it was hot. The density is an input. So fast a quench leaves far more dangling bonds than a real film has, and the composition may really crystallise or unmix.", "cells": 6, "density": {"method": "It's an input.", "g_per_cm3": 2.45}, "pressure": {"method": "The static pressure at that density, in r²SCAN+rVV10 by our DFT code.", "known_error": "It was within 1.5 GPa of VASP's in 19 films. It depends on the quench, and isn't a prediction of a deposited film's stress.", "gpa": -5.4}, "thermal_conductivity": {"method": "Calculated by the harmonic theory of Allen and Feldman, in r²SCAN+rVV10 without spin, by our plane-wave PAW DFT code. That relaxed each cell's atoms again at its volume, to 0.003 eV/Å, and found its force constants by perturbation theory, at 500 eV and the k-point (¼, ¼, ¼). They were interpolated to 4×4×4 wavevectors, with the long-ranged forces of the Born charges. Those forces are left out in cells 1, 3 and 5, where the filled and empty levels at that k-point, which may be a defect's, lie within 0.5 eV, and the levels there are smeared by 0.05 eV. A mode's diffusivity sums its couplings to the others by the heat flux, and we gave that sum's delta function a Gaussian's standard deviation of 2 to 2.1 meV, which is four spacings of the lower half of the modes. The modes have Bose–Einstein statistics, and the structure is frozen at every temperature. Anharmonicity, the long free paths of sound waves, any electrons' heat and a film's interfaces are left out.", "known_error": "It failed its check, and can read far too low. For 17 films of silicon nitride, silicon and carbon at room temperature, it gave a median 0.7 of the measured value, and 0.4 to 1.0 for eight in ten. It told them apart no better than one constant does. Hydrogenated silicon came out at a third of the measured value, and a bulk diamond-like carbon at under a tenth. Three carbon films read 0.8 to 1.5 at room temperature, and 0.4 to 0.9 at 100 K.", "numerical_tests": "In tests on ten networks' cells, more k-points moved the value at 300 K by 1% or less, and the Born charges' forces by up to 3%. Twice the atoms raised silicon's by 11%. VASP's force constants, with our own sum, agreed within about 1% in one cell.", "cautions": ["Some of these results are doubtful; see the notes after them."], "at_300_k_w_per_m_k": 1.35, "its_standard_error_over_the_cells": 0.02, "by_cell_at_300_k_w_per_m_k": {"1": 1.41, "2": 1.34, "3": 1.34, "4": 1.36, "5": 1.29, "6": 1.36}, "thermal_diffusivity_at_300_k_mm2_per_s": 0.642, "by_temperature_w_per_m_k": {"100 K": 0.476, "150 K": 0.784, "200 K": 1.03, "250 K": 1.21, "300 K": 1.35, "400 K": 1.53, "500 K": 1.63, "600 K": 1.7}, "notes_on_the_results": {"cautions": ["In cells 1 and 4, halving or doubling the Gaussian changes the value at 300 K by 11 to 14%.", "In every cell, halving or doubling the Gaussian changes the value at 100 K by 24 to 33%."]}}, "minimum_thermal_conductivity": {"method": "Cahill and Pohl's formula, for comparison, with the speeds of sound from Voigt's averages of VASP's r²SCAN+rVV10 elastic constants. For those a learned potential proposed how the ions follow a strain.", "known_error": "For 17 films, the value at 300 K was a median 0.75 of the measured one, and 0.55 to 1.5 for eight in ten. It told them apart no better than one constant does.", "longitudinal_and_transverse_speeds_km_per_s": [11.0, 6.58], "at_300_k_w_per_m_k": 1.7, "at_high_temperature_w_per_m_k": 2.9}, "thermodynamics": {"method": "Our harmonic sums over the same r²SCAN+rVV10 modes of our DFT code, at constant volume.", "known_error": "They weren't checked against measurements. They leave out anharmonicity, expansion, the glass transition and the configurational entropy.", "heat_capacity_j_per_g_k": {"100 K": 0.161, "150 K": 0.343, "200 K": 0.532, "250 K": 0.705, "300 K": 0.856, "400 K": 1.09, "500 K": 1.25, "600 K": 1.35}, "vibrational_entropy_at_300_k_j_per_k_and_mole_of_atoms": 8.37, "zero_point_energy_mev_per_atom": 122.0}, "vibrations": {"method": "Our sums over the same harmonic r²SCAN+rVV10 modes and Allen–Feldman diffusivities of our DFT code, with the cells pooled. A participation ratio is 1 where all atoms share a mode's energy equally.", "known_error": "They weren't checked against measurements. In four cells of various glasses, VASP's wavenumbers agreed within about 5 cm⁻¹ (root mean square). So small a cell describes the lowest band poorly, and overstates a localised mode's participation ratio.", "columns": ["per cent of the modes", "their mean diffusivity in mm²/s", "per cent of the conductivity at 300 K", "their mean participation ratio at Γ", "per cent of the infrared intensity at Γ, by the Born charges of cells 2, 4 and 6"], "by_wavenumber_per_cm": {"0 to 100": [0.5, 5.048, 7.2, 0.05, 0.0], "100 to 200": [4.1, 1.563, 18.9, 0.37, 0.5], "200 to 300": [9.0, 0.89, 22.0, 0.39, 1.4], "300 to 400": [11.1, 0.722, 19.6, 0.4, 2.7], "400 to 500": [11.4, 0.558, 13.5, 0.46, 4.8], "500 to 600": [11.4, 0.426, 8.7, 0.44, 6.3], "600 to 700": [10.8, 0.313, 5.0, 0.43, 7.6], "700 to 800": [10.4, 0.225, 2.7, 0.31, 12.1], "800 to 900": [8.0, 0.17, 1.2, 0.25, 11.3], "900 to 1000": [7.0, 0.14, 0.7, 0.21, 12.5], "1000 to 1100": [6.5, 0.092, 0.3, 0.16, 13.5], "1100 to 1200": [4.8, 0.06, 0.1, 0.1, 12.2], "1200 to 1300": [2.1, 0.023, 0.0, 0.06, 3.3], "1300 to 1400": [1.2, 0.017, 0.0, 0.04, 6.4], "1400 to 1500": [0.9, 0.003, 0.0, 0.03, 1.9], "1500 to 1600": [0.3, 0.002, 0.0, 0.02, 0.8], "1600 to 1700": [0.2, 0.001, 0.0, 0.02, 0.1], "1700 to 1800": [0.1, 0.001, 0.0, 0.02, 0.0], "1800 to 1900": [0.1, 0.007, 0.0, 0.02, 2.5]}}, "dielectric_response": {"method": "Perturbation theory in r²SCAN+rVV10 by our DFT code, on a shifted 2×2×2 mesh, with the ions' part from the harmonic modes at Γ. One soft mode can dominate that part in a cell, so these are medians over cells 2, 4 and 6.", "known_error": "These weren't checked against measurements, and defect levels in a quenched cell's gap can inflate them. In 16 cells the electronic constant was a median 7% above that of a method in VASP, and the static one 11%.", "electronic_dielectric_constant": 10.0, "static_dielectric_constant": 13.2, "mean_born_charges_e": {"B": 1.24, "C": -1.57, "Si": 2.53}}, "run_times": ["r²SCAN+rVV10 relaxation, perturbation theory and Allen–Feldman sums in our DFT code, 3 runs (100 atoms): 339 to 386 s each on 16 vCPUs (AMD EPYC).", "r²SCAN+rVV10 relaxation, perturbation theory with a field and Allen–Feldman sums in our DFT code, 3 runs (100 atoms): 471 to 542 s each on 16 vCPUs (AMD EPYC)."]}